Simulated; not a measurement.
{"material": "α-In₂Se₃ (fourfold side up) on α-In₂Se₃ (fourfold side down), antiparallel, at −1% biaxial strain", "series": ["α-In₂Se₃ (fourfold side up) on α-In₂Se₃ (fourfold side down), antiparallel: the biaxial strain changes"], "method": "Plane-wave PAW DFT in VASP, with static nuclei and a dipole correction, for a free-standing stack. It's relaxed in r²SCAN+rVV10 at 380 eV and 9×9 k-points, and again in each of rev-vdW-DF2, optB86b-vdW and LDA, on that method's own lattice. The lattice is the lone layer's, with the stated strain (positive is tensile). HSE06-D3(BJ) gives single points on the r²SCAN+rVV10 structures, at 350 eV and 6×6 k-points. Levels are generalised Kohn–Sham ones, on the mesh and the lines of symmetry, or for HSE06 on its mesh and at the main method's edges and valleys. Spin–orbit coupling is left out unless it's named, and starts with spin were tried in r²SCAN+rVV10. Each layer's type of structure is assumed, and it may never have been made in that form. The whole upper layer is shifted along the cell's long diagonal, and at each shift only its mean place in the plane is held. Each stacking keeps its symmetry, which in the hollows is threefold. Barriers and stresses are read from a Fourier series through those energies and slopes. Real bilayers switch by moving their walls, so the barrier gives no coercive field. The FFT grids are set by hand, so that compared runs share them, and VASP warns wherever one is under its accurate size.", "definitions": "In the eclipsed stacking the facing anions lie over each other, and the hollow ones are a third and two thirds of the cell's long diagonal from it. A stacking's letters are its planes' sites from the bottom, with capitals for the anions and a space between layers. Two layers are parallel if the sites run the same way from the first plane of each to its second. The binding energy is against the layers alone on the same lattice, per area of one interface, and a spacing is between the facing planes of atoms. The potential's step is the electrostatic potential in the vacuum above less that below, and so is positive where the dipole points up. An electron's vacuum level is that much higher below than above. The polarisation is the dipole per area, which is ε₀ times the step. The moved electrons are those that cross the middle of a gap as the layers are put together.", "known_errors": ["Against measurements, r²SCAN+rVV10's mean absolute error, as a share of their mean, is 16% for the steps of BN's and four dichalcogenides' parallel stacks of 2 to 6 layers (chiefly Wang et al., arXiv:2108.07659, and Cao et al., arXiv:2407.20303; 14 values, mostly too low; 18% in changes between like cases, with 13 of 16 the right way; mark met); 2.8% for a BN bilayer's steps up to 1.7 GPa (arXiv:2609.30491; 5 values, mostly too high; 13% in changes between like cases, with 10 of 10 the right way; mark met); 6% for the splittings at K between the layers of WSe₂ (2 values; 36% in changes between like cases, with 1 of 1 the right way; mark met); 7% for bilayers' shear modes (10 values, mostly too low; 29% in changes between like cases, with 4 of 4 the right way; mark met); 6% for their breathing modes (7 values, mostly too low; 48% in changes between like cases, with 5 of 5 the right way; mark met); 51% for a shear wall's width in WS₂ (Weston et al., arXiv:1911.12664, who don't define it; 1 value, too high; mark missed); 0.3% for hexagonal layers' lattice constants, against their bulk crystals' (11 values, mostly too high; 2.2% in changes between like cases, with 53 of 53 the right way; mark met); 1.6% for the distances between layers' middles, against their bulk crystals' (13 values, mostly too high; 3.4% in changes between like cases, with 67 of 67 the right way; mark met). The marks are our own, and were set beforehand.", "Barriers and binding energies weren't checked against measurements. In an early sample of these bilayers, the bridge's energy differs from the RPA's by 6% (40 cases, and 30% at worst) in r²SCAN+rVV10, and by 77% (40 cases, mostly above, and 124% at worst) in HSE06-D3(BJ). Neither the RPA nor HSE06-D3(BJ) has its own spacings, on which that energy depends steeply.", "The LDA has no long-range dispersion. Its binding energies in an early sample of bilayers differ from r²SCAN+rVV10's by 34% (144 cases, mostly below, and 50% at worst).", "In an early sample, Quantum ESPRESSO differs from VASP by 7% (47 cases, mostly below, and at worst −9.9 against +1.9 mV) in the step, and 11% (56 cases, mostly below, and 18% at worst) in the bridge's energy. Each such percentage is the sum of the differences' sizes over the sum of the values'. A later case can differ by more than the sample's worst.", "A Janus layer's own step differs between the codes through Quantum ESPRESSO's potentials, which were made for PBE. In one MoSSe layer its step is 11% under VASP's with PseudoDojo's and 5% over with SG15's, while harder potentials move VASP's by under 2%.", "Band edges and gaps weren't checked against measurements. These methods' gaps, HSE06's included, are usually under a free layer's quasiparticle gap.", "Sliding needn't be the easiest way out of a hollow, since a layer of this type can also change into its β form. "], "doubts": ["Some of these results are doubtful; see the notes after them."], "layers_from_the_bottom": [{"layer": "α-In₂Se₃ (fourfold side down)", "structure": "of α-In₂Se₃'s type", "r²SCAN+rVV10": {"own_lattice_constant_A": 4.028, "strain_percent": -1.0, "size_of_its_own_step_V": 1.379}}, {"layer": "α-In₂Se₃ (fourfold side up)", "structure": "of α-In₂Se₃'s type", "r²SCAN+rVV10": {"own_lattice_constant_A": 4.028, "strain_percent": -1.0, "size_of_its_own_step_V": 1.379}}], "symmetry": "The two hollow stackings are each other's mirror images, with the same energy and opposite dipoles. So only the first is listed, and the bridge and the eclipsed stacking have no vertical dipole.", "lattice_constant_A": {"r²SCAN+rVV10": 3.987, "rev-vdW-DF2": 4.016, "optB86b-vdW": 4.007, "LDA": 3.942}, "binding_energy_in_the_lower_hollow_meV_per_A2": {"r²SCAN+rVV10": 16.21, "LDA": 11.28}, "stackings": {"first hollow": {"sites": "AbBcA BaCcB", "spacing_A": {"r²SCAN+rVV10": 3.095, "rev-vdW-DF2": 2.941, "optB86b-vdW": 2.949, "LDA": 2.818}, "potential's_step_mV": {"r²SCAN+rVV10": 16.8, "rev-vdW-DF2": 30.7, "optB86b-vdW": 29.4, "LDA": 38.2, "HSE06-D3(BJ)": 13.5}, "upward_force_left_on_the_upper_layer_eV_per_A_per_cell": {"HSE06-D3(BJ)": -0.106}, "electrons_moved_up_1e12_per_cm2": {"r²SCAN+rVV10": [-0.59]}, "rise_of_the_mean_potential_at_the_atoms_between_the_layers_mV": {"r²SCAN+rVV10": 16.6, "rev-vdW-DF2": 31.0, "rev-vdW-DF2 with spin–orbit coupling": 31.6, "optB86b-vdW": 29.7, "LDA": 38.8, "HSE06": 12.7}, "shear_mode_of_rigid_layers_per_cm": {"r²SCAN+rVV10": 12.0, "optB86b-vdW": 12.7, "LDA": 13.4}, "breathing_mode_of_rigid_layers_per_cm": {"r²SCAN+rVV10": 21.1, "rev-vdW-DF2": 22.0, "optB86b-vdW": 21.9, "LDA": 23.1}, "gap_eV": {"r²SCAN+rVV10": 1.05, "rev-vdW-DF2": 0.511, "rev-vdW-DF2 with spin–orbit coupling": 0.461, "optB86b-vdW": 0.549, "LDA": 0.523, "HSE06": 1.402}, "valence_and_conduction_edges_against_the_vacuum_above_eV": {"r²SCAN+rVV10": [-5.212, -4.162], "rev-vdW-DF2": [-5.173, -4.662], "rev-vdW-DF2 with spin–orbit coupling": [-5.114, -4.653], "optB86b-vdW": [-5.123, -4.575], "LDA": [-5.048, -4.525], "HSE06": [-5.42, -4.018]}, "their_places": {"r²SCAN+rVV10": ["0.30 of the way from Γ to M, with 56% and 44% on the layers from the bottom", "Γ, with 49% and 51% on the layers from the bottom"], "rev-vdW-DF2 with spin–orbit coupling": ["Γ, with 58% and 42% on the layers from the bottom", "Γ, with 48% and 52% on the layers from the bottom"], "HSE06": ["0.26 of the way from Γ to M, with 54% and 46% on the layers from the bottom", "Γ, with 49% and 51% on the layers from the bottom"]}}, "bridge": {"sites": "midway between the hollows", "energy_over_the_first_hollow_meV_per_cell": {"r²SCAN+rVV10": 20.35, "LDA": 23.21, "HSE06-D3(BJ)": 31.94}, "spacing_A": {"r²SCAN+rVV10": 3.232, "LDA": 2.964}, "upward_force_left_on_the_upper_layer_eV_per_A_per_cell": {"HSE06-D3(BJ)": -0.104}}, "eclipsed": {"sites": "AbBcA AcBbA", "energy_over_the_first_hollow_meV_per_cell": {"r²SCAN+rVV10": 94.67, "LDA": 95.25, "HSE06-D3(BJ)": 154.18}, "spacing_A": {"r²SCAN+rVV10": 3.88, "rev-vdW-DF2": 3.784, "optB86b-vdW": 3.772, "LDA": 3.719}, "upward_force_left_on_the_upper_layer_eV_per_A_per_cell": {"HSE06-D3(BJ)": -0.084}}}, "sliding_between_the_hollows": {"change_in_the_step_from_the_first_to_the_second_mV": {"r²SCAN+rVV10": -33.6, "rev-vdW-DF2": -61.4, "optB86b-vdW": -58.7, "LDA": -76.4, "HSE06-D3(BJ)": -26.9}, "half_the_change_in_polarisation_pC_per_m": {"r²SCAN+rVV10": 0.149, "rev-vdW-DF2": 0.272, "optB86b-vdW": 0.26, "LDA": 0.338, "HSE06-D3(BJ)": 0.119}, "methods_agree_on_that_change's_sign": "yes", "barrier_from_the_lower_hollow_meV_per_cell": {"r²SCAN+rVV10": 20.35, "LDA": 23.21}, "barrier_from_the_lower_hollow_meV_per_A2": {"r²SCAN+rVV10": 1.478, "LDA": 1.725}, "largest_shear_stress_out_of_the_lower_hollow_MPa": {"r²SCAN+rVV10": 322.0, "LDA": 381.0}}, "lone_wall_between_opposite_domains": {"model": "These are worked out from each method's sliding curve and the layer's stiffness, by the continuum Frenkel–Kontorova model of two flat sheets that share the strain, and not from a cell with a wall in it. A shear wall runs along the slip, and a tensile one across it. The width is the slip over its steepest gradient.", "layer's_C11_and_C12_N_per_m": {"r²SCAN+rVV10": [80.3, 33.8], "rev-vdW-DF2": [70.3, 28.9], "optB86b-vdW": [70.9, 30.1], "LDA": [76.3, 32.4]}, "shear_wall's_energy_eV_per_nm": {"r²SCAN+rVV10": 0.685, "optB86b-vdW": 0.663, "LDA": 0.715}, "shear_wall's_width_nm": {"r²SCAN+rVV10": 3.61, "optB86b-vdW": 3.26, "LDA": 3.2}, "tensile_wall's_energy_eV_per_nm": {"r²SCAN+rVV10": 1.272, "optB86b-vdW": 1.235, "LDA": 1.333}, "tensile_wall's_width_nm": {"r²SCAN+rVV10": 6.7, "optB86b-vdW": 6.07, "LDA": 5.98}}, "r²SCAN+rVV10_along_the_long_diagonal": {"shift_from_the_eclipsed_stacking_A": [0.0, 1.151, 2.302, 2.878, 3.453], "energy_meV_per_cell": [94.67, 53.75, 0.0, 10.37, 20.35], "spacing_A": [3.88, 3.402, 3.095, 3.154, 3.232], "potential's_step_mV": [0.0, 7.4, 16.8, 16.8, 0.0]}, "r²SCAN+rVV10_structure_in_the_first_hollow": {"cell_A": [[3.4532, -1.9937, 0.0], [3.4532, 1.9937, 0.0], [0.0, 0.0, 31.0]], "fractional_positions": {"Se": "0.0000 0.0000 0.2306; 0.3333 0.3333 0.3523; 0.0000 0.0000 0.4501; 0.3333 0.3333 0.5499; 0.6667 0.6667 0.6476; 0.3333 0.3333 0.7694", "In": "0.3333 0.3333 0.2714; 0.6667 0.6667 0.4071; 0.0000 0.0000 0.5929; 0.6667 0.6667 0.7286"}}, "notes_on_the_results": {"doubts": ["A layer's own planes slip into another stacking at these shifts from the eclipsed one, with these energies a cell over the first hollow: in optB86b-vdW at 1.2 Å (−42 meV). Holding its mean place shears it, which can set that off. Those points are left out below, and where one lies between the hollows no barrier, stress or wall is given. In the hollows the layers may keep their form only by symmetry."]}, "run_times": ["r²SCAN+rVV10 relaxation in VASP, 4 runs (5 atoms): 115 to 255 s each on 8 vCPUs (AMD EPYC, Intel Xeon).", "r²SCAN+rVV10 relaxation in VASP, 8 runs (5 to 10 atoms): 410 to 1,915 s each on 16 vCPUs (AMD EPYC).", "r²SCAN+rVV10 single point and bands in VASP (10 atoms): 337 s on 16 vCPUs (AMD EPYC).", "r²SCAN+rVV10 single points in VASP (10 atoms): 967 s on 16 vCPUs (AMD EPYC).", "rev-vdW-DF2 relaxation in VASP, 7 runs (5 to 10 atoms): 76 to 385 s each on 8 vCPUs (AMD EPYC, Intel Xeon).", "rev-vdW-DF2 relaxation in VASP, 3 runs (10 atoms): 407 to 782 s each on 16 vCPUs (AMD EPYC).", "rev-vdW-DF2 single point and bands in VASP (10 atoms): 172 s on 16 vCPUs (AMD EPYC).", "rev-vdW-DF2 single point and bands with spin–orbit coupling in VASP (10 atoms): 538 s on 32 vCPUs (AMD EPYC).", "rev-vdW-DF2 single points in VASP (10 atoms): 481 s on 8 vCPUs (AMD EPYC).", "optB86b-vdW relaxation in VASP, 7 runs (5 to 10 atoms): 71 to 344 s each on 8 vCPUs (AMD EPYC).", "optB86b-vdW relaxation in VASP, 4 runs (10 atoms): 278 to 1,810 s each on 16 vCPUs (AMD EPYC, Intel Xeon).", "optB86b-vdW single point and bands in VASP (10 atoms): 205 s on 16 vCPUs (AMD EPYC).", "optB86b-vdW single points in VASP (10 atoms): 541 s on 8 vCPUs (AMD EPYC).", "LDA relaxation in VASP, 7 runs (5 to 10 atoms): 28 to 245 s each on 8 vCPUs (AMD EPYC, Intel Xeon).", "LDA relaxation in VASP, 3 runs (10 atoms): 517 to 720 s each on 16 vCPUs (AMD EPYC).", "LDA single point and bands in VASP (10 atoms): 211 s on 16 vCPUs (AMD EPYC).", "LDA single points in VASP (10 atoms): 424 s on 8 vCPUs (AMD EPYC).", "HSE06-D3(BJ) single point in VASP, 3 runs (10 atoms): 762 to 1,596 s each on 32 vCPUs (AMD EPYC, Intel Xeon).", "r²SCAN+rVV10 single points with spin in VASP (10 atoms): 1,198 s on 16 vCPUs (AMD EPYC).", "r²SCAN+rVV10 single points of the layers, together and alone, in VASP (10 atoms): 480 s on 16 vCPUs (AMD EPYC)."]}